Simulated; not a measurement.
{"formula": "CdGa2SnAs4", "space_group": "I-42m", "property": "electric field gradients and quadrupole couplings", "method": {"name": "r²SCAN+rVV10", "program": "dft", "known_error": "In our tests on 74 crystals, 83 quadrupole couplings of various elements lay typically 10% from the measured ones, and within 25% four times in five, though small ones can be far off."}, "notes": ["The gradients are for atoms at rest. Vzz is the tensor's principal value of largest size. A coupling is the size of eQVzz/h, for the isotope's tabulated quadrupole moment Q (Stone, IAEA, INDC(NDS)-0833, 2021).", "Spin–orbit coupling is left out, which can move the gradients at and beside Sn. In our tests it moved some heavy elements' by next to nothing, and Bi's in Bi₂Se₃ by over half.", "The remaining notes are on the crystal's structure and ground state.", "The ground state's two gaps alone don't show whether spin–orbit coupling has inverted the bands.", "With spin–orbit coupling a gap in r²SCAN+rVV10 is usually too narrow, unless the bands are inverted, so it needn't be nearer the real one than the gap without."], "caution": "Some of these results are doubtful; see the notes after them.", "structure": {"cell": {"a": 5.852, "c": 11.732}, "sites": [["Cd", "2a", 0, 0, 0], ["Ga", "4d", 0, 0.5, 0.25], ["Sn", "2b", 0, 0, 0.5], ["As", "8i", 0.2502, 0.2502, 0.1346]], "relaxed_in": "r²SCAN+rVV10", "starting_structure": "a calculated one from the Alexandria database"}, "values": {"sites": {"Cd": {"Vzz_1e21_V_per_m2": -1.84, "asymmetry": 0.0}, "Ga": {"Vzz_1e21_V_per_m2": 1.53, "asymmetry": 0.0, "isotope": "69Ga", "quadrupole_coupling_size_MHz": 6.35, "highest_NQR_line_MHz": 3.17}, "Sn": {"Vzz_1e21_V_per_m2": -2.58, "asymmetry": 0.0}, "As": {"Vzz_1e21_V_per_m2": -11.5, "asymmetry": 0.8, "Vzz_axis": "towards a neighbouring Cd", "isotope": "75As", "quadrupole_coupling_size_MHz": 86.3, "highest_NQR_line_MHz": 47.6}}}, "ground_state": {"method": "r²SCAN+rVV10", "program": "dft", "energy_above_hull_meV_per_atom": 24, "magnetic_order": "none"}, "notes_on_the_results": {"notes": ["By Löwdin's projections, As's p orbital along the axis of Vzz holds 1.49 electrons, and the two across it 1.17 each on average. These counts move charge from anions to cations, so they compare only between sites with like neighbours, and to about 0.03 electron. In our tests such counts followed large changes of a gradient, but not always those of about 10%.", "Where the asymmetry is near 1, Vzz's sign and axis say little.", "The remaining notes are on the crystal's structure and ground state.", "In r²SCAN+rVV10, a gap as narrow as this crystal's is often half the real one, or less."]}, "run_times": {"this_property": ["r²SCAN+rVV10 single point with electric field gradients (8 atoms, 200 k-points): 17 s on 4 vCPUs (AMD EPYC).", "r²SCAN+rVV10 single point (8 atoms, 200 k-points): 22 s on 4 vCPUs (AMD EPYC).", "Together these used 2.6 vCPU-minutes."]}}